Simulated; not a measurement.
{"series": "Capture at the levels of B_Al–Si_Al in wurtzite AlN", "what_changes": "the charge", "about": "These values are gathered from the members' own records, and the series may have further members that aren't given here. A pair of members is compared in the methods that have both. The methods disagree on it if two put it in opposite orders, each by more than any stated margin, and it's otherwise too close to tell if one is within that margin. Signs are counted likewise. A percentage is null where the mean size is within the margin. Agreement between methods doesn't show that they're right.", "quantities": [{"quantity": "the level above the valence band, in eV", "methods_and_checks": ["DFT, in supercells of 120 to 224 sites, with the screened hybrid HSE06, r²SCAN with 1/ε∞ of exact exchange (DD-r²SCAN), the middle-range hybrid HISS and plain r²SCAN. Each has its own band edges and its own curves, along the line between the two charges' minima. A small v is a vacancy. HSE06's levels passed their lab check, missing 55 measured ones, mostly in Si, Ge and GaN, by 0.13 eV on average (10% of the gap), while HISS's and r²SCAN's failed it. HSE06's differences within a host missed by 0.14 eV, nearly their own mean size, its only three in oxides were about 0.4 eV too shallow, and no gate oxide or silicon nitride was checked."], "members": [{"member": "(+2/+1)", "note": "Its own record has further notes. It's outside the gap in r²SCAN.", "HSE06": 0.17, "DD-r²SCAN": 0.74, "HISS": 0.66, "r²SCAN": -0.31}, {"member": "(+1/0)", "HSE06": 4.96, "DD-r²SCAN": 5.43, "HISS": 5.51, "r²SCAN": 4.32}, {"member": "(0/-1)", "HSE06": 5.13, "DD-r²SCAN": 5.76, "HISS": 5.73, "r²SCAN": 4.62}], "agreement": {"margin": 0.03, "all methods": {"on_each_pair's_order": {"agree": 3, "disagree": 0}}, "DD-r²SCAN against HSE06": {"on_each_member's_sign": {"agree": 3, "disagree": 0}, "on_each_pair's_order": {"agree": 3, "disagree": 0}, "mean_difference": 0.557, "mean_absolute_difference_as_percent_of_the_mean_size": 16.3, "mean_absolute_difference_in_changes_between_members_as_percent_of_their_mean_size": 3.2}, "HISS against HSE06": {"on_each_member's_sign": {"agree": 3, "disagree": 0}, "on_each_pair's_order": {"agree": 3, "disagree": 0}, "mean_difference": 0.547, "mean_absolute_difference_as_percent_of_the_mean_size": 16.0, "mean_absolute_difference_in_changes_between_members_as_percent_of_their_mean_size": 2.2}, "r²SCAN against HSE06": {"on_each_pair's_order": {"agree": 3, "disagree": 0}, "mean_difference": -0.543, "mean_absolute_difference_as_percent_of_the_mean_size": 15.9, "mean_absolute_difference_in_changes_between_members_as_percent_of_their_mean_size": 3.2}}}, {"quantity": "the mean of the two charges' relaxation energies, in eV", "methods_and_checks": ["DFT, in supercells of 120 to 224 sites, with the screened hybrid HSE06, r²SCAN with 1/ε∞ of exact exchange (DD-r²SCAN), the middle-range hybrid HISS and plain r²SCAN. Each has its own band edges and its own curves, along the line between the two charges' minima. A small v is a vacancy. These missed their lab check: 20 in HSE06, mostly in GaN, were too large by 0.17 eV on average (53% of their mean), as an offset and not a factor, though changes within a host were good to 28%."], "members": [{"member": "(+2/+1)", "note": "Its own record has further notes. r²SCAN's rests on an extended curve.", "HSE06": 0.91, "DD-r²SCAN": 0.97, "HISS": 1.02, "r²SCAN": 0.8}, {"member": "(+1/0)", "HSE06": 1.24, "DD-r²SCAN": 1.38, "HISS": 1.38, "r²SCAN": 1.26}, {"member": "(0/-1)", "HSE06": 1.27, "DD-r²SCAN": 1.37, "HISS": 1.43, "r²SCAN": 1.25}], "agreement": {"margin": 0.03, "all methods": {"on_each_member's_sign": {"agree": 3, "disagree": 0}, "on_each_pair's_order": {"disagree": 0}}, "DD-r²SCAN against HSE06": {"on_each_member's_sign": {"agree": 3, "disagree": 0}, "on_each_pair's_order": {"disagree": 0}, "mean_difference": 0.1, "mean_absolute_difference_as_percent_of_the_mean_size": 8.8, "mean_absolute_difference_in_changes_between_members_as_percent_of_their_mean_size": 22.2}, "HISS against HSE06": {"on_each_member's_sign": {"agree": 3, "disagree": 0}, "on_each_pair's_order": {"disagree": 0}, "mean_difference": 0.137, "mean_absolute_difference_as_percent_of_the_mean_size": 12.0, "mean_absolute_difference_in_changes_between_members_as_percent_of_their_mean_size": 13.9}, "r²SCAN against HSE06": {"on_each_member's_sign": {"agree": 3, "disagree": 0}, "on_each_pair's_order": {"disagree": 0}, "mean_difference": -0.0367, "mean_absolute_difference_as_percent_of_the_mean_size": 4.4, "mean_absolute_difference_in_changes_between_members_as_percent_of_their_mean_size": 36.1}}}, {"quantity": "the classical barrier to capturing an electron, in eV, where the level is in the gap and the curves give one under 2.5", "methods_and_checks": ["DFT, in supercells of 120 to 224 sites, with the screened hybrid HSE06, r²SCAN with 1/ε∞ of exact exchange (DD-r²SCAN), the middle-range hybrid HISS and plain r²SCAN. Each has its own band edges and its own curves, along the line between the two charges' minima. A small v is a vacancy. These missed their lab check: half of 16 in HSE06 were 0.12 to 2.3 eV where the measured activation energy is under 0.09, so a high one doesn't show that the real capture is slow."], "members": [{"member": "(+2/+1)", "note": "Its own record has further notes. HSE06's is over 2.5."}, {"member": "(+1/0)", "note": "DD-r²SCAN's rests on an extended curve.", "HSE06": 0.05, "DD-r²SCAN": 0.0, "HISS": 0.0, "r²SCAN": 0.07}, {"member": "(0/-1)", "DD-r²SCAN": 0.04, "HISS": 0.05}]}, {"quantity": "the classical barrier to capturing a hole, in eV, where the level is in the gap and the curves give one under 2.5", "methods_and_checks": ["DFT, in supercells of 120 to 224 sites, with the screened hybrid HSE06, r²SCAN with 1/ε∞ of exact exchange (DD-r²SCAN), the middle-range hybrid HISS and plain r²SCAN. Each has its own band edges and its own curves, along the line between the two charges' minima. A small v is a vacancy. These missed their lab check: half of 16 in HSE06 were 0.12 to 2.3 eV where the measured activation energy is under 0.09, so a high one doesn't show that the real capture is slow."], "members": [{"member": "(+2/+1)", "note": "Its own record has further notes.", "DD-r²SCAN": 0.01, "HISS": 0.03}, {"member": "(+1/0)"}, {"member": "(0/-1)", "note": "HSE06's is over 2.5. r²SCAN's rests on an extended curve."}]}]}